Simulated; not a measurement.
{"material": "amorphous B₅₅C₂₈N₁₇ at 2.530 g/cm³", "nominal_atomic_percent": {"B": 55.0, "C": 28.0, "N": 17.0}, "how_its_cells_were_made": "Learned potentials (NEPs) cooled 6 melts of about 100 atoms (starting temperature 3600 to 4200 K) at 7.9 to 140 K/ps, at the stated density. Of several coolings of each, the amorphous one of lowest energy was annealed by the learned potential PET-MAD. The amorphous ones were 6 from NEP89. VASP, in r²SCAN+rVV10 without spin, then relaxed each glass's atoms at 0 K. Springs hindered gas molecules from forming while it was hot. The density is an input. So fast a quench leaves far more dangling bonds than a real film has, and the composition may really crystallise or unmix.", "cell": "Number 2 of 6. One cell's values scatter about the glass's.", "atoms_in_the_cell": {"B": 55, "C": 28, "N": 17}, "structure": {"method": "A learned potential's quench, last relaxed in r²SCAN+rVV10 by our DFT code.", "cubic_cell_side_angstrom": 9.155, "positions_angstrom": {"B": [[5.99, 7.1, 4.92], [8.85, 8.61, 1.95], [3.85, 5.38, 2.14], [7.5, 1.81, 7.14], [4.08, 5.37, 4.98], [8.26, 4.35, 0.84], [5.13, 0.68, 7.31], [5.19, 7.33, 7.92], [3.84, 2.78, 2.42], [2.08, 7.5, 1.61], [2.23, 3.47, 5.06], [7.08, 4.35, 8.76], [2.38, 1.62, 6.87], [6.76, 0.68, 2.01], [0.32, 0.69, 7.82], [7.4, 3.09, 2.8], [7.74, 8.93, 4.38], [2.71, 0.97, 4.92], [8.15, 2.55, 0.51], [4.39, 3.62, 6.64], [1.04, 8.3, 4.7], [4.1, 2.6, 7.92], [6.4, 5.48, 2.07], [1.74, 5.92, 4.45], [0.49, 2.92, 7.98], [5.2, 3.57, 2.96], [4.63, 6.46, 0.62], [7.08, 7.52, 0.33], [0.75, 7.58, 7.15], [4.75, 4.4, 8.13], [8.42, 6.46, 4.77], [4.33, 1.47, 1.54], [5.71, 5.06, 6.74], [2.79, 6.27, 8.07], [4.87, 0.35, 0.15], [0.6, 5.09, 0.89], [2.86, 8.62, 7.87], [2.2, 4.07, 0.64], [4.97, 7.79, 1.88], [7.63, 6.33, 7.59], [7.47, 8.61, 7.1], [0.54, 3.36, 1.2], [0.69, 5.18, 7.88], [0.3, 1.64, 4.86], [9.1, 4.05, 4.21], [3.48, 7.74, 4.66], [4.4, 2.86, 4.31], [6.61, 4.68, 4.68], [8.1, 4.15, 6.43], [5.19, 0.32, 4.8], [0.09, 7.1, 0.04], [1.46, 1.03, 1.79], [5.75, 2.73, 0.75], [1.8, 3.67, 2.8], [6.87, 2.27, 4.96]], "C": [[5.56, 5.67, 5.32], [1.94, 0.73, 8.15], [1.23, 6.48, 0.83], [4.34, 6.0, 8.22], [9.09, 6.47, 7.73], [3.05, 4.06, 1.92], [9.09, 0.15, 5.12], [5.27, 0.15, 1.68], [9.02, 8.82, 6.7], [4.17, 1.46, 5.04], [3.62, 7.01, 1.74], [0.84, 2.4, 2.52], [6.08, 6.81, 1.27], [6.21, 3.31, 4.08], [4.41, 8.63, 8.05], [6.74, 7.5, 7.91], [8.53, 1.8, 8.28], [1.9, 1.46, 0.27], [1.84, 5.34, 8.95], [4.2, 1.74, 6.58], [6.63, 0.76, 5.07], [3.67, 3.95, 5.33], [7.02, 2.13, 1.51], [8.85, 2.62, 3.63], [1.56, 2.81, 9.12], [1.68, 2.05, 5.52], [4.7, 1.85, 9.11], [1.39, 4.46, 4.14]], "N": [[8.09, 4.94, 4.96], [3.1, 6.36, 4.65], [7.53, 4.57, 2.17], [0.26, 4.04, 7.16], [7.37, 7.43, 4.72], [5.15, 4.98, 2.62], [0.66, 6.88, 4.61], [4.89, 8.09, 4.73], [8.39, 8.02, 0.69], [1.25, 8.73, 2.03], [7.08, 4.97, 7.36], [5.78, 3.97, 9.11], [6.61, 0.63, 6.74], [2.43, 8.74, 4.67], [2.2, 7.44, 7.43], [7.82, 9.13, 2.8], [7.51, 2.8, 6.16]]}}, "density": {"method": "It's an input.", "g_per_cm3": 2.53}, "pressure": {"method": "The static pressure at that density, in r²SCAN+rVV10 by our DFT code.", "known_error": "It was within 1.5 GPa of VASP's in 19 films. It depends on the quench, and isn't a prediction of a deposited film's stress.", "gpa": 3.2}, "thermal_conductivity": {"method": "Calculated by the harmonic theory of Allen and Feldman, in r²SCAN+rVV10 without spin, by our plane-wave PAW DFT code. That relaxed the cell's atoms again at its volume, to 0.003 eV/Å, and found its force constants by perturbation theory, at 500 eV and the k-point (¼, ¼, ¼). They were interpolated to 4×4×4 wavevectors. The long-ranged forces of the Born charges are left out in this cell, where the filled and empty levels at that k-point, which may be a defect's, lie within 0.5 eV, and the levels there are smeared by 0.05 eV. A mode's diffusivity sums its couplings to the others by the heat flux, and we gave that sum's delta function a Gaussian's standard deviation of 2.4 meV, which is four spacings of the lower half of the modes. The modes have Bose–Einstein statistics, and the structure is frozen at every temperature. Anharmonicity, the long free paths of sound waves, any electrons' heat and a film's interfaces are left out.", "known_error": "It failed its check, and can read far too low. For 17 films of silicon nitride, silicon and carbon at room temperature, it gave a median 0.7 of the measured value, and 0.4 to 1.0 for eight in ten. It told them apart no better than one constant does. Hydrogenated silicon came out at a third of the measured value, and a bulk diamond-like carbon at under a tenth. Three carbon films read 0.8 to 1.5 at room temperature, and 0.4 to 0.9 at 100 K.", "cautions": ["Some of these results are doubtful; see the notes after them."], "at_300_k_w_per_m_k": 1.88, "along_x_y_and_z_at_300_k_w_per_m_k": [2.27, 2.25, 1.13], "by_temperature_w_per_m_k": {"100 K": 0.438, "150 K": 0.828, "200 K": 1.23, "250 K": 1.58, "300 K": 1.88, "400 K": 2.32, "500 K": 2.61, "600 K": 2.8}, "notes_on_the_results": {"cautions": ["In this cell, halving or doubling the Gaussian changes the value at 100 K by 20%."]}}, "run_times": ["r²SCAN+rVV10 relaxation, perturbation theory and Allen–Feldman sums in our DFT code (100 atoms): 348 s on 16 vCPUs (AMD EPYC)."]}